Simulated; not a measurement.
{"material": "amorphous AlN on GaSb", "family": "amorphous insulators on silicon, germanium and other cubic channels", "design": {"channel": "GaSb", "host": "Al", "guest": null, "share": 0.1, "nitrogen": 1}, "what": "one periodic stack of amorphous AlN and GaSb(001), with two interfaces", "formula": "Al110Ga48N118Sb40", "method": "A stack is periodic, with two abrupt interfaces on GaSb(001), and has no native oxide, interlayer, hydrogen or fixed charge. Both of the channel's faces end in Ga. The insulator has just enough extra anions to take the electrons of the faces' cut bonds. The insulator was melted and quenched between the faces by the learned potential PET-MAD, with every mass set to 25 u, under restraints that keep the channel whole, its back bonds free of anions, the anions apart and the film unpolarised. Then r²SCAN relaxed it for up to about eight steps at one k-point, with the channel's inner planes held, and lined up the two sides by the potentials at their atoms. The insulator's edges are medians over 6 cells of the glass alone, which PET-MAD quenched and r²SCAN relaxed. They are from PBE0 with 1/ε∞ of exact exchange, in one snapshot of PET-MAD's zero-point and 300 K vibrations. The channel's edges are HSE06's at r²SCAN's lattice, with the valence edge raised as spin–orbit coupling raises r²SCAN's. The code is our DFT code, but for the channel's lattice and spin–orbit shift and the glass's ε∞, which are VASP's.", "check_against_measurements": {"summary": "This method failed its check, against internal photoemission from one group on 12 channels and photoemission from seven groups on silicon. Between channels, a change in the insulator's conduction edge over the channel's valence edge was 0.68 eV off (root mean square), where 0.5 was allowed and predicting no change gives 0.70. A change of insulator was 0.69 eV off for electrons, against 0.64, and 0.87 for holes, against 0.92. Without silica, both were about twice as far off as predicting no change. Against internal photoemission, the conduction edges of insulators other than silica lay 0.5 eV too low on silicon, on average, and 0.5 eV too high on germanium. Barriers for holes were 0.7 eV too high on average, and Al₂O₃'s and HfO₂'s on silicon 0.9 to 2.3 eV too high. Nine of the alloy channels weren't compared, SiGe among them. The channel's gap, which the barrier for electrons subtracts, is unchecked, as are the density, the permittivity and the bonds.", "properties": {}}, "caveats": ["The potential feels no long-range field, and it sets where the ions near the interface end up, and so the interface's dipole. Melting eight pairs again in r²SCAN moved their mean barriers by up to 0.7 eV, and the standard errors leave that out.", "A stack has a gap if r²SCAN gives it over 0.3 eV at its one k-point. The others are averaged in, and the mean is unsound if they are the majority.", "By our own rule, a cell is partly crystallised if its cations' strongest Bragg peak is over half a perfect crystal's. Glassy ones have 0.15 to 0.4 of it, and some lie between.", "The hybrid's gaps of these glasses can miss those of real films by about 2 eV either way. Silica's is 9.9 eV against a measured 8.9 (Afanas'ev and Stesmans, 2000)."], "this_stack": {"electron_barrier_ev": 1.713, "hole_barrier_ev": 1.409, "r2scan_gap_at_one_k_point_ev": 0.737}, "mean_of_all_stacks": {"electron_barrier_ev": 1.417, "hole_barrier_ev": 1.705, "percent_with_a_gap": 50.0}, "partly_crystallised": false, "strongest_bragg_peak_of_the_cations": 0.113, "mean_atom_of_the_channel_faces": {"bonds_to_insulator_anions": 1.5, "bonds_to_insulator_cations": 0.188, "bonds_along_the_face": 0.0, "share_with_under_four_bonds": 0.562}, "largest_force_left_ev_angstrom": 0.107, "quench_ps": 13.8, "structure_from_learned_potential": {"lattice_angstrom": [[12.272, 0.0, 0.0], [0.0, 12.272, 0.0], [0.0, 0.0, 35.686]], "sites_fractional": [["Ga", 0.9798, 0.9763, 0.4433], ["Ga", 0.25, 0.2813, 0.4415], ["Ga", 0.9293, 0.4697, 0.4453], ["Ga", 0.2446, 0.7131, 0.4253], ["Ga", 0.4838, 0.0743, 0.445], ["Ga", 0.7916, 0.2282, 0.4428], ["Ga", 0.5113, 0.4915, 0.4191], ["Ga", 0.7151, 0.742, 0.4198], ["Sb", 0.1028, 0.3811, 0.3961], ["Sb", 0.3588, 0.1417, 0.3909], ["Sb", 0.118, 0.8661, 0.3948], ["Sb", 0.3828, 0.6206, 0.3792], ["Sb", 0.6394, 0.3491, 0.3883], ["Sb", 0.8872, 0.1112, 0.3904], ["Sb", 0.6079, 0.8993, 0.3881], ["Sb", 0.8655, 0.6154, 0.39], ["Ga", 0.0046, 0.2509, 0.3469], ["Ga", 0.2462, 0.998, 0.3476], ["Ga", 0.9944, 0.7432, 0.3463], ["Ga", 0.2376, 0.4889, 0.3456], ["Ga", 0.4975, 0.2489, 0.3446], ["Ga", 0.748, 0.9957, 0.3445], ["Ga", 0.511, 0.7611, 0.3423], ["Ga", 0.745, 0.4928, 0.3445], ["Sb", 0.125, 0.125, 0.3009], ["Sb", 0.375, 0.375, 0.3009], ["Sb", 0.125, 0.625, 0.3009], ["Sb", 0.375, 0.875, 0.3009], ["Sb", 0.625, 0.125, 0.3009], ["Sb", 0.875, 0.375, 0.3009], ["Sb", 0.625, 0.625, 0.3009], ["Sb", 0.875, 0.875, 0.3009], ["Ga", 0.0, 0.0, 0.2579], ["Ga", 0.25, 0.25, 0.2579], ["Ga", 0.0, 0.5, 0.2579], ["Ga", 0.25, 0.75, 0.2579], ["Ga", 0.5, 0.0, 0.2579], ["Ga", 0.75, 0.25, 0.2579], ["Ga", 0.5, 0.5, 0.2579], ["Ga", 0.75, 0.75, 0.2579], ["Sb", 0.125, 0.375, 0.2149], ["Sb", 0.375, 0.125, 0.2149], ["Sb", 0.125, 0.875, 0.2149], ["Sb", 0.375, 0.625, 0.2149], ["Sb", 0.625, 0.375, 0.2149], ["Sb", 0.875, 0.125, 0.2149], ["Sb", 0.625, 0.875, 0.2149], ["Sb", 0.875, 0.625, 0.2149], ["Ga", 0.0, 0.25, 0.1719], ["Ga", 0.25, 0.0, 0.1719], ["Ga", 0.0, 0.75, 0.1719], ["Ga", 0.25, 0.5, 0.1719], ["Ga", 0.5, 0.25, 0.1719], ["Ga", 0.75, 0.0, 0.1719], ["Ga", 0.5, 0.75, 0.1719], ["Ga", 0.75, 0.5, 0.1719], ["Sb", 0.125, 0.125, 0.129], ["Sb", 0.375, 0.375, 0.129], ["Sb", 0.125, 0.625, 0.129], ["Sb", 0.375, 0.875, 0.129], ["Sb", 0.625, 0.125, 0.129], ["Sb", 0.875, 0.375, 0.129], ["Sb", 0.625, 0.625, 0.129], ["Sb", 0.875, 0.875, 0.129], ["Ga", 0.9928, 0.0076, 0.0902], ["Ga", 0.2574, 0.2471, 0.0831], ["Ga", 0.0046, 0.4909, 0.0863], ["Ga", 0.2599, 0.7468, 0.0862], ["Ga", 0.4917, 0.0132, 0.0824], ["Ga", 0.7359, 0.2659, 0.085], ["Ga", 0.5032, 0.4973, 0.0837], ["Ga", 0.7472, 0.7569, 0.0871], ["Sb", 0.1408, 0.3856, 0.0417], ["Sb", 0.3639, 0.1208, 0.0323], ["Sb", 0.1287, 0.8894, 0.0518], ["Sb", 0.3801, 0.6246, 0.0395], ["Sb", 0.624, 0.3874, 0.0328], ["Sb", 0.8802, 0.1426, 0.0491], ["Sb", 0.642, 0.8972, 0.0407], ["Sb", 0.8658, 0.6199, 0.048], ["Ga", 0.0321, 0.2296, 0.0061], ["Ga", 0.178, 0.9874, 0.9891], ["Ga", 0.0421, 0.7142, 0.027], ["Ga", 0.2238, 0.5414, 0.9911], ["Ga", 0.4727, 0.2727, 0.9903], ["Ga", 0.7839, 0.0242, 0.9994], ["Ga", 0.5455, 0.7304, 0.0095], ["Ga", 0.7422, 0.5497, 0.9908], ["Al", 0.6094, 0.5275, 0.6371], ["Al", 0.8916, 0.8561, 0.6213], ["Al", 0.7309, 0.9744, 0.5629], ["N", 0.7014, 0.0882, 0.6403], ["Al", 0.3393, 0.7265, 0.8789], ["N", 0.9858, 0.04, 0.7217], ["N", 0.0564, 0.067, 0.6276], ["Al", 0.558, 0.0912, 0.8566], ["N", 0.3222, 0.3961, 0.469], ["N", 0.674, 0.7036, 0.4659], ["N", 0.6351, 0.6708, 0.9707], ["N", 0.9994, 0.1217, 0.9049], ["Al", 0.6519, 0.7315, 0.6796], ["Al", 0.4305, 0.1939, 0.6931], ["N", 0.7907, 0.6673, 0.6814], ["Al", 0.4716, 0.3524, 0.4908], ["N", 0.0711, 0.2249, 0.8313], ["N", 0.5744, 0.534, 0.8179], ["Al", 0.3864, 0.3286, 0.753], ["Al", 0.2566, 0.347, 0.5131], ["Al", 0.6975, 0.7941, 0.9463], ["Al", 0.2198, 0.8641, 0.7904], ["N", 0.7182, 0.525, 0.5204], ["N", 0.3839, 0.0435, 0.5373], ["Al", 0.3162, 0.0597, 0.7512], ["N", 0.1721, 0.9128, 0.6857], ["Al", 0.554, 0.6206, 0.9279], ["N", 0.2338, 0.3659, 0.7529], ["Al", 0.9316, 0.2772, 0.8085], ["Al", 0.1815, 0.9175, 0.8958], ["N", 0.0426, 0.6542, 0.9196], ["N", 0.7931, 0.3, 0.6076], ["Al", 0.9085, 0.3917, 0.5994], ["Al", 0.1812, 0.3062, 0.7986], ["Al", 0.0901, 0.6958, 0.8697], ["Al", 0.4078, 0.9564, 0.6298], ["N", 0.1077, 0.9062, 0.946], ["N", 0.648, 0.0488, 0.8127], ["N", 0.8332, 0.0523, 0.9502], ["N", 0.9812, 0.5131, 0.4922], ["Al", 0.0264, 0.5417, 0.7213], ["N", 0.1639, 0.4307, 0.8275], ["N", 0.5851, 0.6882, 0.5375], ["N", 0.4954, 0.6566, 0.7567], ["Al", 0.6388, 0.5593, 0.564], ["N", 0.4904, 0.2124, 0.6008], ["Al", 0.046, 0.5136, 0.807], ["Al", 0.6335, 0.9095, 0.8371], ["Al", 0.369, 0.173, 0.5124], ["N", 0.9829, 0.2819, 0.9597], ["Al", 0.977, 0.1227, 0.8536], ["N", 0.1282, 0.4937, 0.6813], ["Al", 0.7879, 0.1569, 0.6035], ["Al", 0.7257, 0.391, 0.5025], ["Al", 0.798, 0.7821, 0.7842], ["N", 0.1949, 0.0206, 0.7794], ["Al", 0.6008, 0.3732, 0.7146], ["N", 0.0701, 0.8389, 0.7831], ["Al", 0.8133, 0.4925, 0.7785], ["N", 0.4889, 0.1959, 0.4788], ["N", 0.0417, 0.3387, 0.615], ["Al", 0.3943, 0.5199, 0.5797], ["Al", 0.9891, 0.3645, 0.5189], ["N", 0.257, 0.6512, 0.4703], ["Al", 0.7431, 0.4665, 0.9096], ["N", 0.754, 0.9024, 0.5177], ["N", 0.083, 0.2581, 0.6871], ["Al", 0.331, 0.3756, 0.9197], ["Al", 0.6497, 0.9359, 0.6335], ["Al", 0.7867, 0.7243, 0.5831], ["N", 0.935, 0.473, 0.5579], ["N", 0.9148, 0.4281, 0.8149], ["Al", 0.0477, 0.7414, 0.5893], ["N", 0.9468, 0.2545, 0.7602], ["Al", 0.8532, 0.6464, 0.8362], ["N", 0.9812, 0.8758, 0.5753], ["N", 0.2169, 0.2644, 0.9048], ["Al", 0.4347, 0.9267, 0.5092], ["Al", 0.4876, 0.8636, 0.9086], ["N", 0.7506, 0.8675, 0.6011], ["N", 0.3232, 0.8623, 0.9022], ["N", 0.1402, 0.0422, 0.5516], ["Al", 0.9398, 0.4839, 0.8635], ["N", 0.8907, 0.4636, 0.652], ["N", 0.0382, 0.6881, 0.7053], ["Al", 0.1053, 0.7257, 0.7512], ["Al", 0.9061, 0.7623, 0.6995], ["Al", 0.358, 0.9274, 0.8547], ["Al", 0.254, 0.6941, 0.519], ["N", 0.6121, 0.8715, 0.6782], ["N", 0.3299, 0.8084, 0.8233], ["Al", 0.1014, 0.2085, 0.9338], ["N", 0.1442, 0.6768, 0.9921], ["Al", 0.9047, 0.863, 0.5274], ["Al", 0.6158, 0.378, 0.8051], ["Al", 0.0995, 0.7543, 0.9512], ["Al", 0.8802, 0.1978, 0.9314], ["Al", 0.5629, 0.1497, 0.6421], ["N", 0.6262, 0.0733, 0.5419], ["N", 0.8267, 0.246, 0.6941], ["N", 0.1385, 0.398, 0.5379], ["N", 0.4794, 0.7126, 0.9], ["N", 0.983, 0.2168, 0.5126], ["N", 0.5418, 0.6329, 0.668], ["N", 0.9548, 0.0124, 0.8166], ["Al", 0.367, 0.7123, 0.7815], ["Al", 0.8633, 0.5667, 0.5242], ["N", 0.6499, 0.1491, 0.8976], ["N", 0.4468, 0.1858, 0.8693], ["Al", 0.5208, 0.329, 0.567], ["Al", 0.783, 0.3433, 0.6562], ["N", 0.8441, 0.7157, 0.5333], ["Al", 0.5415, 0.4725, 0.8654], ["N", 0.0786, 0.8441, 0.8685], ["N", 0.0019, 0.6113, 0.8407], ["Al", 0.8887, 0.6372, 0.9219], ["N", 0.9178, 0.7057, 0.6119], ["Al", 0.2706, 0.9494, 0.5535], ["N", 0.9134, 0.8939, 0.6698], ["N", 0.6117, 0.9086, 0.9367], ["N", 0.387, 0.4225, 0.8697], ["Al", 0.7095, 0.7615, 0.5112], ["N", 0.0994, 0.5738, 0.7648], ["Al", 0.4559, 0.5855, 0.7101], ["N", 0.856, 0.0735, 0.566], ["N", 0.0388, 0.4273, 0.8978], ["N", 0.6512, 0.8275, 0.7933], ["Al", 0.6659, 0.997, 0.4939], ["Al", 0.1871, 0.1055, 0.8217], ["N", 0.0961, 0.1101, 0.976], ["Al", 0.5038, 0.0697, 0.5706], ["N", 0.2303, 0.202, 0.4911], ["N", 0.3203, 0.6047, 0.6802], ["N", 0.5297, 0.9579, 0.602], ["N", 0.5787, 0.2313, 0.6918], ["Al", 0.223, 0.2828, 0.7079], ["N", 0.8631, 0.794, 0.8334], ["Al", 0.2912, 0.8625, 0.7121], ["Al", 0.2358, 0.6327, 0.5964], ["Al", 0.7973, 0.0539, 0.8281], ["Al", 0.6535, 0.9721, 0.7675], ["N", 0.3324, 0.3182, 0.6697], ["Al", 0.0379, 0.9869, 0.768], ["N", 0.3331, 0.5662, 0.7973], ["N", 0.3867, 0.6699, 0.599], ["N", 0.7444, 0.1312, 0.4823], ["N", 0.8285, 0.7742, 0.9252], ["Al", 0.6076, 0.5975, 0.492], ["N", 0.7255, 0.0354, 0.7291], ["Al", 0.5399, 0.2573, 0.9018], ["Al", 0.6171, 0.6636, 0.7907], ["N", 0.8235, 0.363, 0.4654], ["Al", 0.1907, 0.0764, 0.5999], ["N", 0.843, 0.1926, 0.8414], ["N", 0.6099, 0.325, 0.5236], ["N", 0.8396, 0.5177, 0.9517], ["Al", 0.8449, 0.6013, 0.6352], ["Al", 0.1687, 0.3632, 0.5883], ["N", 0.3381, 0.1937, 0.7324], ["N", 0.4706, 0.4435, 0.7294], ["N", 0.3999, 0.9489, 0.7362], ["N", 0.707, 0.3808, 0.7622], ["Al", 0.4682, 0.5115, 0.7809], ["Al", 0.7397, 0.2549, 0.872], ["N", 0.2385, 0.0319, 0.8643], ["N", 0.2824, 0.2221, 0.8231], ["Al", 0.3002, 0.1657, 0.8758], ["Al", 0.4848, 0.9354, 0.6945], ["Al", 0.2262, 0.856, 0.6427], ["N", 0.2645, 0.4758, 0.6068], ["N", 0.1384, 0.6616, 0.554], ["Al", 0.1564, 0.646, 0.6741], ["N", 0.7174, 0.6001, 0.6056], ["N", 0.4477, 0.0682, 0.6643], ["Al", 0.9316, 0.4013, 0.9361], ["N", 0.2476, 0.4792, 0.9451], ["Al", 0.8374, 0.8436, 0.8802], ["N", 0.9608, 0.9807, 0.4943], ["Al", 0.1451, 0.5386, 0.9135], ["Al", 0.0892, 0.2122, 0.6373], ["Al", 0.8784, 0.1092, 0.5128], ["Al", 0.2281, 0.5066, 0.7686], ["N", 0.8891, 0.4786, 0.7322], ["Al", 0.0719, 0.5355, 0.5356], ["Al", 0.9716, 0.1889, 0.7162], ["Al", 0.8504, 0.9587, 0.7162], ["Al", 0.7962, 0.5233, 0.6957], ["N", 0.8151, 0.3249, 0.9108], ["N", 0.3899, 0.3158, 0.5373], ["N", 0.2224, 0.2208, 0.6056], ["N", 0.8577, 0.8315, 0.7423], ["N", 0.7724, 0.6311, 0.7913], ["Al", 0.0424, 0.9774, 0.6765], ["Al", 0.4116, 0.6967, 0.6495], ["N", 0.5071, 0.9471, 0.8634], ["N", 0.5338, 0.9551, 0.4736], ["Al", 0.277, 0.4662, 0.6613], ["Al", 0.0303, 0.3987, 0.6621], ["Al", 0.8354, 0.3269, 0.7384], ["N", 0.3757, 0.8393, 0.6648], ["Al", 0.7029, 0.0172, 0.9159], ["Al", 0.1251, 0.3325, 0.8677], ["N", 0.5996, 0.4939, 0.9123], ["N", 0.7546, 0.9603, 0.8704], ["N", 0.2744, 0.9534, 0.6056], ["N", 0.8229, 0.5643, 0.8798], ["N", 0.6231, 0.3389, 0.8566], ["Al", 0.9981, 0.0192, 0.9435], ["Al", 0.9955, 0.8663, 0.8267], ["Al", 0.3561, 0.5402, 0.4816], ["N", 0.4506, 0.3017, 0.9413], ["N", 0.5353, 0.4685, 0.5906], ["N", 0.2275, 0.6222, 0.8758], ["N", 0.4718, 0.3453, 0.7938], ["Al", 0.109, 0.1382, 0.5134], ["Al", 0.0015, 0.022, 0.5787], ["N", 0.1593, 0.7242, 0.6282], ["Al", 0.2862, 0.5146, 0.8443], ["N", 0.6789, 0.4428, 0.6758], ["Al", 0.6204, 0.1865, 0.5081], ["N", 0.2551, 0.7656, 0.75], ["Al", 0.711, 0.1437, 0.6946], ["N", 0.5078, 0.5016, 0.4721], ["Al", 0.3553, 0.2547, 0.6229], ["N", 0.3612, 0.5845, 0.5325], ["Al", 0.4086, 0.2973, 0.8359], ["N", 0.3397, 0.8236, 0.5298], ["Al", 0.4408, 0.7129, 0.5522]]}, "structure_after_r2scan": {"lattice_angstrom": [[12.272, 0.0, 0.0], [0.0, 12.272, 0.0], [0.0, 0.0, 35.686]], "sites_fractional": [["Ga", 0.9797, 0.9724, 0.4415], ["Ga", 0.2434, 0.2775, 0.4396], ["Ga", 0.9202, 0.4653, 0.4439], ["Ga", 0.2445, 0.7114, 0.4239], ["Ga", 0.4766, 0.0675, 0.4429], ["Ga", 0.7833, 0.2234, 0.4403], ["Ga", 0.5068, 0.4862, 0.4178], ["Ga", 0.7102, 0.7416, 0.4186], ["Sb", 0.0982, 0.38, 0.3956], ["Sb", 0.3526, 0.1403, 0.3895], ["Sb", 0.1174, 0.8628, 0.3938], ["Sb", 0.3825, 0.6194, 0.3782], ["Sb", 0.6351, 0.3448, 0.3868], ["Sb", 0.8888, 0.111, 0.3896], ["Sb", 0.6092, 0.9023, 0.3869], ["Sb", 0.8617, 0.6153, 0.3896], ["Ga", 0.0042, 0.2503, 0.346], ["Ga", 0.244, 0.9959, 0.347], ["Ga", 0.9926, 0.7413, 0.3459], ["Ga", 0.2356, 0.4874, 0.3455], ["Ga", 0.4933, 0.2452, 0.3437], ["Ga", 0.7511, 0.9974, 0.344], ["Ga", 0.511, 0.7611, 0.3421], ["Ga", 0.7429, 0.4914, 0.3442], ["Sb", 0.125, 0.125, 0.3009], ["Sb", 0.375, 0.375, 0.3009], ["Sb", 0.125, 0.625, 0.3009], ["Sb", 0.375, 0.875, 0.3009], ["Sb", 0.625, 0.125, 0.3009], ["Sb", 0.875, 0.375, 0.3009], ["Sb", 0.625, 0.625, 0.3009], ["Sb", 0.875, 0.875, 0.3009], ["Ga", 0.0, 0.0, 0.2579], ["Ga", 0.25, 0.25, 0.2579], ["Ga", 0.0, 0.5, 0.2579], ["Ga", 0.25, 0.75, 0.2579], ["Ga", 0.5, 0.0, 0.2579], ["Ga", 0.75, 0.25, 0.2579], ["Ga", 0.5, 0.5, 0.2579], ["Ga", 0.75, 0.75, 0.2579], ["Sb", 0.125, 0.375, 0.2149], ["Sb", 0.375, 0.125, 0.2149], ["Sb", 0.125, 0.875, 0.2149], ["Sb", 0.375, 0.625, 0.2149], ["Sb", 0.625, 0.375, 0.2149], ["Sb", 0.875, 0.125, 0.2149], ["Sb", 0.625, 0.875, 0.2149], ["Sb", 0.875, 0.625, 0.2149], ["Ga", 0.0, 0.25, 0.1719], ["Ga", 0.25, 0.0, 0.1719], ["Ga", 0.0, 0.75, 0.1719], ["Ga", 0.25, 0.5, 0.1719], ["Ga", 0.5, 0.25, 0.1719], ["Ga", 0.75, 0.0, 0.1719], ["Ga", 0.5, 0.75, 0.1719], ["Ga", 0.75, 0.5, 0.1719], ["Sb", 0.125, 0.125, 0.129], ["Sb", 0.375, 0.375, 0.129], ["Sb", 0.125, 0.625, 0.129], ["Sb", 0.375, 0.875, 0.129], ["Sb", 0.625, 0.125, 0.129], ["Sb", 0.875, 0.375, 0.129], ["Sb", 0.625, 0.625, 0.129], ["Sb", 0.875, 0.875, 0.129], ["Ga", 0.9939, 0.0065, 0.0897], ["Ga", 0.2564, 0.2472, 0.0825], ["Ga", 0.0031, 0.4904, 0.0853], ["Ga", 0.2621, 0.7442, 0.086], ["Ga", 0.4916, 0.0139, 0.0818], ["Ga", 0.7361, 0.2649, 0.0843], ["Ga", 0.5018, 0.4969, 0.0828], ["Ga", 0.7482, 0.7555, 0.0865], ["Sb", 0.1361, 0.3812, 0.0399], ["Sb", 0.3599, 0.1176, 0.0318], ["Sb", 0.1288, 0.8856, 0.0511], ["Sb", 0.374, 0.6195, 0.0377], ["Sb", 0.6215, 0.385, 0.0312], ["Sb", 0.8786, 0.1386, 0.048], ["Sb", 0.6389, 0.8923, 0.0396], ["Sb", 0.8615, 0.6166, 0.0459], ["Ga", 0.0265, 0.2244, 0.0037], ["Ga", 0.1651, 0.9791, 0.9869], ["Ga", 0.0398, 0.7107, 0.0262], ["Ga", 0.2159, 0.5353, 0.9884], ["Ga", 0.4671, 0.2684, 0.9884], ["Ga", 0.7798, 0.0198, 0.9982], ["Ga", 0.5402, 0.7265, 0.008], ["Ga", 0.7338, 0.5439, 0.9889], ["Al", 0.6011, 0.5197, 0.635], ["Al", 0.8826, 0.8494, 0.6188], ["Al", 0.7234, 0.9679, 0.5601], ["N", 0.6922, 0.0805, 0.6371], ["Al", 0.3274, 0.7184, 0.8769], ["N", 0.9752, 0.0315, 0.7195], ["N", 0.0459, 0.0602, 0.625], ["Al", 0.5479, 0.0819, 0.8541], ["N", 0.3165, 0.3921, 0.4666], ["N", 0.6659, 0.6965, 0.4635], ["N", 0.627, 0.663, 0.969], ["N", 0.9889, 0.115, 0.9025], ["Al", 0.6427, 0.7229, 0.6767], ["Al", 0.4222, 0.1853, 0.6907], ["N", 0.7813, 0.659, 0.6791], ["Al", 0.4656, 0.3455, 0.4889], ["N", 0.0615, 0.2167, 0.8283], ["N", 0.5648, 0.5253, 0.8157], ["Al", 0.3769, 0.32, 0.7507], ["Al", 0.2513, 0.3421, 0.5109], ["Al", 0.6886, 0.7862, 0.9443], ["Al", 0.2101, 0.8564, 0.7878], ["N", 0.7105, 0.5186, 0.5187], ["N", 0.3763, 0.0368, 0.5344], ["Al", 0.3068, 0.0511, 0.7481], ["N", 0.1644, 0.9082, 0.6834], ["Al", 0.5432, 0.6124, 0.9264], ["N", 0.2241, 0.3561, 0.7508], ["Al", 0.9214, 0.2693, 0.8059], ["Al", 0.1695, 0.9096, 0.8932], ["N", 0.0326, 0.6444, 0.918], ["N", 0.7864, 0.2925, 0.6052], ["Al", 0.901, 0.3868, 0.5983], ["Al", 0.1711, 0.2954, 0.7958], ["Al", 0.0778, 0.6873, 0.8679], ["Al", 0.3988, 0.9485, 0.6266], ["N", 0.0966, 0.8991, 0.9441], ["N", 0.6383, 0.0393, 0.8105], ["N", 0.8245, 0.0456, 0.9486], ["N", 0.9736, 0.5044, 0.4909], ["Al", 0.0179, 0.5341, 0.719], ["N", 0.1547, 0.4235, 0.8235], ["N", 0.5764, 0.6815, 0.535], ["N", 0.4854, 0.6477, 0.7543], ["Al", 0.6296, 0.5532, 0.562], ["N", 0.4823, 0.2043, 0.5979], ["Al", 0.0328, 0.5065, 0.8045], ["Al", 0.6245, 0.9, 0.8351], ["Al", 0.3623, 0.1666, 0.5097], ["N", 0.9743, 0.2751, 0.9573], ["Al", 0.9675, 0.1151, 0.8511], ["N", 0.1193, 0.4864, 0.679], ["Al", 0.7813, 0.1493, 0.6012], ["Al", 0.7169, 0.3858, 0.5001], ["Al", 0.7869, 0.7737, 0.7819], ["N", 0.1861, 0.0118, 0.7764], ["Al", 0.5921, 0.3653, 0.7126], ["N", 0.0607, 0.8306, 0.781], ["Al", 0.8031, 0.4847, 0.7758], ["N", 0.4824, 0.1897, 0.4761], ["N", 0.0345, 0.3323, 0.6129], ["Al", 0.3863, 0.5146, 0.5781], ["Al", 0.9832, 0.3574, 0.5182], ["N", 0.2512, 0.6461, 0.4684], ["Al", 0.7324, 0.4583, 0.9077], ["N", 0.7454, 0.8954, 0.5149], ["N", 0.0739, 0.2499, 0.6848], ["Al", 0.3209, 0.3657, 0.9172], ["Al", 0.6396, 0.9279, 0.63], ["Al", 0.7776, 0.7174, 0.5809], ["N", 0.9288, 0.4663, 0.5565], ["N", 0.9039, 0.4202, 0.8125], ["Al", 0.0395, 0.7349, 0.5876], ["N", 0.9384, 0.2475, 0.7576], ["Al", 0.8412, 0.6383, 0.834], ["N", 0.9736, 0.8684, 0.5729], ["N", 0.2068, 0.2563, 0.9016], ["Al", 0.4286, 0.9185, 0.5077], ["Al", 0.4772, 0.8547, 0.9066], ["N", 0.7421, 0.861, 0.5979], ["N", 0.3114, 0.8544, 0.9], ["N", 0.1316, 0.037, 0.5488], ["Al", 0.9282, 0.4762, 0.861], ["N", 0.8821, 0.4567, 0.6494], ["N", 0.0292, 0.6805, 0.7031], ["Al", 0.0965, 0.7174, 0.7489], ["Al", 0.8962, 0.7543, 0.6974], ["Al", 0.3476, 0.9182, 0.8524], ["Al", 0.2463, 0.6871, 0.5175], ["N", 0.6026, 0.8622, 0.6744], ["N", 0.3179, 0.799, 0.8213], ["Al", 0.0916, 0.2017, 0.931], ["N", 0.1383, 0.6717, 0.9901], ["Al", 0.8956, 0.8549, 0.5253], ["Al", 0.6061, 0.3705, 0.803], ["Al", 0.0892, 0.7466, 0.949], ["Al", 0.8708, 0.1907, 0.9292], ["Al", 0.5557, 0.1451, 0.6397], ["N", 0.6178, 0.0652, 0.5389], ["N", 0.8182, 0.2374, 0.6916], ["N", 0.1322, 0.3901, 0.5361], ["N", 0.4675, 0.7037, 0.8984], ["N", 0.9748, 0.211, 0.5089], ["N", 0.5323, 0.6241, 0.6659], ["N", 0.9446, 0.0042, 0.8142], ["Al", 0.3561, 0.7025, 0.7791], ["Al", 0.8558, 0.5597, 0.523], ["N", 0.6398, 0.1399, 0.895], ["N", 0.4365, 0.1768, 0.8667], ["Al", 0.5123, 0.322, 0.5647], ["Al", 0.7743, 0.335, 0.6539], ["N", 0.8351, 0.7089, 0.5311], ["Al", 0.5312, 0.4641, 0.8633], ["N", 0.061, 0.8358, 0.8678], ["N", 0.9901, 0.6037, 0.8385], ["Al", 0.8781, 0.6288, 0.9199], ["N", 0.9086, 0.6989, 0.6095], ["Al", 0.2625, 0.944, 0.551], ["N", 0.9039, 0.8858, 0.6675], ["N", 0.601, 0.8998, 0.9349], ["N", 0.3767, 0.4135, 0.8673], ["Al", 0.7008, 0.7549, 0.5091], ["N", 0.0898, 0.566, 0.7627], ["Al", 0.4456, 0.5763, 0.7078], ["N", 0.8479, 0.067, 0.5631], ["N", 0.0281, 0.4186, 0.8947], ["N", 0.64, 0.8191, 0.7909], ["Al", 0.6567, 0.9901, 0.4916], ["Al", 0.1774, 0.0962, 0.8187], ["N", 0.0885, 0.104, 0.9735], ["Al", 0.496, 0.0627, 0.5682], ["N", 0.224, 0.1975, 0.4885], ["N", 0.3109, 0.5975, 0.6777], ["N", 0.5189, 0.9457, 0.5979], ["N", 0.5702, 0.2238, 0.6891], ["Al", 0.2137, 0.2745, 0.7055], ["N", 0.8517, 0.7858, 0.8308], ["Al", 0.2834, 0.8549, 0.7097], ["Al", 0.2271, 0.6259, 0.5949], ["Al", 0.7874, 0.0453, 0.8262], ["Al", 0.6428, 0.963, 0.7652], ["N", 0.3232, 0.3094, 0.6671], ["Al", 0.0274, 0.9782, 0.7657], ["N", 0.3237, 0.5574, 0.7953], ["N", 0.3782, 0.6628, 0.5969], ["N", 0.7361, 0.1251, 0.4794], ["N", 0.8192, 0.7665, 0.9231], ["Al", 0.6006, 0.5912, 0.4902], ["N", 0.7137, 0.0266, 0.7266], ["Al", 0.5301, 0.2482, 0.8993], ["Al", 0.6064, 0.6554, 0.7884], ["N", 0.8103, 0.3608, 0.4616], ["Al", 0.1803, 0.0684, 0.5978], ["N", 0.833, 0.1846, 0.839], ["N", 0.602, 0.3185, 0.5211], ["N", 0.8297, 0.5093, 0.9496], ["Al", 0.8358, 0.5952, 0.633], ["Al", 0.162, 0.3564, 0.5867], ["N", 0.3294, 0.1851, 0.7297], ["N", 0.461, 0.4347, 0.727], ["N", 0.3928, 0.9421, 0.7331], ["N", 0.6972, 0.3735, 0.7596], ["Al", 0.4582, 0.502, 0.7786], ["Al", 0.7296, 0.2464, 0.87], ["N", 0.2272, 0.0226, 0.8614], ["N", 0.2729, 0.2123, 0.8204], ["Al", 0.2895, 0.1567, 0.8726], ["Al", 0.4768, 0.928, 0.6912], ["Al", 0.2177, 0.8497, 0.6405], ["N", 0.2561, 0.4701, 0.6046], ["N", 0.1308, 0.6548, 0.5523], ["Al", 0.149, 0.6388, 0.6724], ["N", 0.7079, 0.5945, 0.6035], ["N", 0.439, 0.0617, 0.6606], ["Al", 0.9214, 0.3935, 0.9337], ["N", 0.2374, 0.47, 0.9427], ["Al", 0.8321, 0.8361, 0.8781], ["N", 0.948, 0.9704, 0.4913], ["Al", 0.1343, 0.5291, 0.9113], ["Al", 0.0805, 0.2048, 0.635], ["Al", 0.8703, 0.1023, 0.5099], ["Al", 0.2145, 0.493, 0.77], ["N", 0.88, 0.4703, 0.7297], ["Al", 0.0649, 0.5282, 0.5343], ["Al", 0.9619, 0.1804, 0.7138], ["Al", 0.8398, 0.9505, 0.714], ["Al", 0.788, 0.5148, 0.693], ["N", 0.8044, 0.3169, 0.9091], ["N", 0.3837, 0.3079, 0.5344], ["N", 0.2137, 0.2128, 0.6032], ["N", 0.8463, 0.8233, 0.7399], ["N", 0.7612, 0.6227, 0.7888], ["Al", 0.0327, 0.9695, 0.6744], ["Al", 0.4031, 0.6894, 0.6474], ["N", 0.4971, 0.9376, 0.8612], ["N", 0.5248, 0.9463, 0.471], ["Al", 0.2676, 0.4584, 0.659], ["Al", 0.0221, 0.3901, 0.6605], ["Al", 0.8269, 0.3195, 0.7359], ["N", 0.3665, 0.8324, 0.662], ["Al", 0.6917, 0.0083, 0.9135], ["Al", 0.1146, 0.325, 0.8646], ["N", 0.5889, 0.4863, 0.9104], ["N", 0.7457, 0.9509, 0.8684], ["N", 0.2645, 0.9461, 0.6029], ["N", 0.8119, 0.5562, 0.8777], ["N", 0.6127, 0.3303, 0.8546], ["Al", 0.9876, 0.0127, 0.9411], ["Al", 0.9844, 0.8575, 0.8242], ["Al", 0.3501, 0.5349, 0.4797], ["N", 0.441, 0.2921, 0.9393], ["N", 0.527, 0.4612, 0.5882], ["N", 0.2157, 0.6135, 0.8737], ["N", 0.4622, 0.3373, 0.7914], ["Al", 0.1041, 0.1381, 0.5119], ["Al", 0.9928, 0.0147, 0.576], ["N", 0.1503, 0.7176, 0.6264], ["Al", 0.2769, 0.5069, 0.8423], ["N", 0.6704, 0.4343, 0.6734], ["Al", 0.6132, 0.1799, 0.5057], ["N", 0.2459, 0.7589, 0.7476], ["Al", 0.7017, 0.1359, 0.6926], ["N", 0.5019, 0.4948, 0.4704], ["Al", 0.347, 0.242, 0.6212], ["N", 0.354, 0.578, 0.5304], ["Al", 0.3985, 0.289, 0.8335], ["N", 0.3319, 0.8171, 0.5278], ["Al", 0.4324, 0.7062, 0.5504]]}, "definitions": "The barrier for holes is the channel's valence edge less the insulator's, and that for electrons is the insulator's conduction edge less the channel's. By our own rule, the glass's valence edge passes over one filled level for every 20 anions, which in oxides usually puts it 0.2 to 0.7 eV under the highest, and with nitrogen can put it further. Its conduction edge passes over up to as many empty levels that are spread over fewer than ten atoms.", "run_times": ["r²SCAN and HSE06 on the channel's crystal in our DFT code (8 atoms): 64 s on 16 vCPUs (AMD EPYC).", "melt, quench and vibrations of the glass with PET-MAD, 6 runs (142 atoms): 3,089 to 3,964 s each on 4 vCPUs (AMD EPYC).", "r²SCAN relaxation of the glass in our DFT code, 6 runs (142 atoms): 77 to 174 s each on 16 vCPUs (AMD EPYC, Intel Xeon).", "levels of the glass in our DFT code, once with HSE06 and twice with dielectric-dependent PBE0, 6 runs (142 atoms): 147 to 551 s each on 16 vCPUs (AMD EPYC, Intel Xeon).", "melt and quench of the insulator on the channel with PET-MAD, 10 runs (316 atoms): 843 to 2,237 s each on 16 vCPUs (AMD EPYC, Intel Xeon).", "r²SCAN relaxation of the stack in our DFT code, 10 runs (316 atoms): 329 to 749 s each on 16 vCPUs (AMD EPYC, Intel Xeon)."]}